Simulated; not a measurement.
{"step": "(CH3)2NNH2* → N(CH3)2* + NH2*", "covered_by": "(CH3)3CN*, 5 in the cell, or 2.9 a nm²", "face": "Mo(110)", "about": "Part of a network of reactions for the thermal atomic layer deposition of Mo on itself. The slab was cut from the crystal at rev-vdW-DF2's lattice (a = 3.149 Å), and is 6.7 Å thick, with its lowest 50% of atoms held. In rev-vdW-DF2's tests of this slab with Cl, CO and an adatom, a finer k-mesh than the energies' moved an energy of adsorption by up to 0.03 eV (1.5%), a wider cell (where the site was the same) by 0.02 eV (0.8%), and more held layers by 0.02 eV (0.9%), where the percentages are of those energies' mean size. ", "method": "Plane-wave PAW DFT in our DFT code. rev-vdW-DF2 made the structures and vibrations, from starts that learned potentials proposed, and r²SCAN+rVV10, optB88-vdW and RPBE are single points on those structures. optB88-vdW is close kin to rev-vdW-DF2, so their agreement shows little. RPBE has no dispersion, so it binds large fragments too weakly, to the slab and to each other. A star marks what is adsorbed. Energies are electronic, with no zero-point energy unless they say so. PET-MAD ran with D3 dispersion. The slab is Mo100, with its lowest 50 atoms held, in a cell of 1.75 nm² by 25 Å, with a dipole correction. Its k-mesh is 2×2 shifted for structures and 3×3 for energies, which are extrapolated from a Gaussian smearing of 0.2 eV. Each energy had a search for lower electronic states. rev-vdW-DF2's also tested for a magnet, and the other methods have spin only where it found one. In a bond or a structure the slab's atoms are marked (s) and the layer's (l), and z is from the slab's highest atom under the layer alone. Atoms count as bonded within 1.22 times the sum of their covalent radii plus 0.1 Å, and hollows of different stacking aren't told apart. Wavenumbers are with the slab held still, so by the reduced mass the stretch of a bond to one of its atoms is too low, by up to about half where that atom is much the lighter. The layer is held still too, so the stretch of a heavy atom's bond to one of its light atoms can be several times too low. The layer's copies are spectators, and whatever the equation names is added to them. Every structure has that same count, which stay whole on the slab but are arranged anew, and its energy is taken against the layer alone, as its own search arranged it, which needn't be the lowest way. What is added can squeeze the spectators into the rest of a small cell, which can cost more than on a wide face at this coverage. Only a metal atom that is added, bare or in a complex, may bond to spectators, and not if one of its ligands is their like. Any other bond to one counts as another species, and so as another step. Whether such a layer would form, or last at a process's temperature, isn't tested here. Each reactant and product is at its lowest found, in a cell of its own with the whole layer.", "the_layer_alone_in_rev-vdW-DF2": {"copies_by_their_bonds": {"N to 3 Mo": 5}}, "search": "The learned potential PET-MAD began 18 scans and 40 guesses with the bonds half made, tried tops in 112 further arrangements of the spectators, and refined the lowest. DFT tried 3 of its lowest paths, and a lower one may exist. Moves between sites, of the spectators too, are taken to be faster than the step.", "known_errors": ["Against 15 barriers of small molecules on Ru, Rh, Ir and NiAl, derived from measurements (three are those of functionals that match molecular beams, one of them RPBE), the mean absolute error was 0.41 eV (46% of the mean size) in rev-vdW-DF2, 0.50 (55%) in r²SCAN+rVV10, 0.35 (39%) in optB88-vdW and 0.16 (18%) in RPBE. On average rev-vdW-DF2 put the 7 from the gas 0.56 eV (77%) too low, the 5 splittings on the surface 0.29 eV (31%) too low and the 3 recombinations 0.28 eV (22%) too high. In rev-vdW-DF2, 29 differences between them of over 0.2 eV (0.87 on average) were 58% off, and 86% had the right sign. So rev-vdW-DF2 missed our pass mark (0.2 eV and 25%, with differences under 50% off and 85% right in sign). RPBE met it. Trends between faces are barely tested. No measured case had a halogen, a precursor or a large ligand, or was on Mo or a silicide.", "That check is of clean faces. Among spectators only two values were checked, water's binding among O on Ru and CO's barrier to burning among O on Rh (with 0.44 of a layer, against the measured 0.5), and the mean absolute error was 0.18 eV (20% of the mean size) in rev-vdW-DF2, 0.33 (37%) in r²SCAN+rVV10, 0.18 (21%) in optB88-vdW and 0.27 (30%) in RPBE. These are too few for a pass.", "A lower arrangement may exist. A fragment that is no step's reactant has seldom had such a start.", "Of 161 random states and tops on covered faces, a search twice as long from another seed found one lower by over 0.1 eV for 29 (18%), by 1.12 eV at most, and only a higher one for 25. It found one for 1 of the 2 that had none.", "In 14 random cases with no spin in the narrower cells, VASP's r²SCAN+rVV10 gave the saddles' heights over their two ends within 0.008 eV of this program's on average (1.0% of their mean size), and 0.04 eV at worst."], "outcome": "The top is a saddle that was converged on DFT's forces, with a negative curvature along its mode. DFT relaxations from its two sides gave the structures before and after it. Those could stop at 0.05 eV/Å, so either may be a shelf and no true minimum.", "top_above_the_reactants_eV": {"covered": {"rev-vdW-DF2": 0.34, "r²SCAN+rVV10": 0.4, "optB88-vdW": 0.34, "RPBE": 0.77, "range": "0.43 eV, 93% of their mean size (0.06 eV without RPBE)"}, "clean": {"rev-vdW-DF2": 0.34, "r²SCAN+rVV10": 0.45, "optB88-vdW": 0.29, "RPBE": 0.32}}, "top_above_the_free_molecule_eV": {"covered": {"rev-vdW-DF2": -0.16, "r²SCAN+rVV10": -0.24, "optB88-vdW": -0.27, "RPBE": 1.81, "range": "2.08 eV, 335% of their mean size (0.11 eV without RPBE)", "signs": "differ, but only by RPBE's"}, "clean": {"rev-vdW-DF2": -1.44, "r²SCAN+rVV10": -1.52, "optB88-vdW": -1.51, "RPBE": -0.29}}, "rise_of_the_top_from_the_clean_face_eV": {"rev-vdW-DF2": 1.28, "r²SCAN+rVV10": 1.28, "optB88-vdW": 1.23, "RPBE": 2.1, "range": "0.87 eV, 59% of their mean size (0.05 eV without RPBE)", "signs": "agree"}, "rates": {"about": "By transition-state theory, at kT/h over the highest in free energy of the top and the two sides, with no tunnelling, diffusion or count of equivalent paths. Where two fragments meet, a constant is per site, and is to be multiplied by both coverages. The adsorbate's atoms vibrate harmonically on a rigid slab, with imaginary modes and those under 50 cm⁻¹ raised to that, which understates the entropy of what is loosely bound. They leave out the layer's own vibrations and the entropy of its arrangements. The products apart have no energy here, so no rise to them is counted.", "°C": [200, 300, 400], "forward": {"rev-vdW-DF2_zero_point_change_to_the_top_eV": -0.07, "rev-vdW-DF2_prefactor_over_the_top_at_300_°C_per_s": "1.3e+12", "log10_rate_constant_per_s": {"rev-vdW-DF2": [9.2, 9.7, 10.1], "r²SCAN+rVV10": [8.5, 9.2, 9.7], "optB88-vdW": [9.1, 9.7, 10.1], "RPBE": [4.6, 5.9, 6.9], "range": [4.6, 3.8, 3.2], "range_without_RPBE": [0.7, 0.5, 0.4]}}, "from_the_gas": {"about": "Of an ideal gas that is trapped at every collision, and then either leaves or takes this step, on 15 sites a nm². It assumes a free way to where the path begins, which may be a ready hole in the layer, so the real chance may be orders of magnitude lower.", "collisions_per_site_and_s_at_10_Pa": [10000.0, 9500.0, 8700.0], "log10_chance_per_collision_if_the_way_in_is_free": {"rev-vdW-DF2": [-3.5, -3.7, -3.8], "r²SCAN+rVV10": [-2.6, -3.0, -3.2], "optB88-vdW": [-2.3, -2.7, -2.9], "RPBE": [-24.5, -21.0, -18.6], "range": [22.2, 18.3, 15.7], "range_without_RPBE": [1.2, 1.0, 0.9]}}}, "in_rev-vdW-DF2": {"apart": {"(CH3)2NNH2*": "N to 1 Mo", "NH2*": "N to 2 Mo"}, "along_the_path": {"before": {"eV_against_the_top_on_the_structures_mesh": -0.33, "parting_N5–N10_Å": 1.47, "bonded": "N to 1 Mo (×2)"}, "top": {"eV_against_the_top_on_the_structures_mesh": 0.0, "parting_N5–N10_Å": 1.82, "bonded": "N to 1 Mo (×2)"}, "after": {"eV_against_the_top_on_the_structures_mesh": -2.34, "parting_N5–N10_Å": 2.89, "bonded": "N to 2 Mo (×2)"}}, "at_the_top": {"bonds_to_the_slab_Å": {"N5–Mo(s)": [2.25], "N10–Mo(s)": [2.12]}, "own_bonds_Å": {"C1–N5": 1.47, "N5–C6": 1.46, "N5–N10": 1.82}, "bader_charge_e": -0.26, "bader_charges_e": {"C1": 0.29, "N5": -0.8, "C6": 0.3, "N10": -0.87}, "work_function_eV": {"the_layer_alone": 3.5, "with_it": 3.12}, "wavenumbers_cm-1": "510i 105 138 148 186 205 290 296 342 358 452 485 547 812 875 918 986 1054 1102 1139 1174 1354 1374 1397 1404 1417 1428 1437 2831 2858 2893 2939 2976 3055 3271 3387", "to_the_nearest_spectators_Å": ["H11–H(l) 1.75", "H12–H(l) 1.90", "H9–H(l) 1.99"], "structure_Å": "C1 0.00 0.00 3.07; H2 -0.92 -0.27 2.53; H3 0.08 -0.56 4.02; H4 -0.06 1.08 3.30; N5 1.16 -0.25 2.21; C6 2.38 0.02 2.96; H7 2.39 -0.51 3.93; H8 3.26 -0.30 2.36; H9 2.46 1.10 3.15; N10 1.30 -2.05 1.96; H11 1.98 -2.33 2.68; H12 0.36 -2.32 2.28; Mo(s) 0.98 0.07 -0.01; Mo(s) 1.86 -2.53 -0.03; H(l) 3.14 -3.02 3.78; H(l) 0.22 -3.46 3.79; H(l) 4.14 2.01 2.59"}}, "notes": ["Some of the clean face's values are from a cell of another width.", "In RPBE the reactant lies above the free molecule at this structure, so barriers and rates from that state mean little there."], "doubts": ["The barrier to getting through the layer from the gas has no estimate here, and may be what limits this step."], "run_times": ["a search for a fragment's layers with the learned potential PET-MAD (226 atoms): 4,236 s on 16 vCPUs (AMD EPYC).", "anneals by molecular dynamics, and relaxations with a learned potential, and not DFT (170 atoms): 142 s on one shared H100.", "relaxations with a learned potential, and not DFT (170 atoms): 2 s on one shared H100.", "rev-vdW-DF2 relaxation of a slab in our DFT code, 4 runs (170 atoms): 277 to 563 s each on 16 vCPUs (AMD EPYC).", "a run of our DFT code that needed more memory, 2 runs (170 to 182 atoms): 297 to 319 s each on 16 vCPUs (AMD EPYC).", "rev-vdW-DF2 single point on a slab in our DFT code, with a search for lower electronic states, 2 runs (170 to 182 atoms): 274 to 303 s each on 32 vCPUs (AMD EPYC).", "a search for a fragment's poses with the learned potential PET-MAD (112 atoms): 461 s on 16 vCPUs (AMD EPYC).", "a search for a step's saddles with the learned potential PET-MAD, 2 runs (112 to 182 atoms): 1,146 to 3,600 s each on 16 vCPUs (AMD EPYC, Intel Xeon).", "a search for a fragment's poses among spectators with the learned potential PET-MAD (182 atoms): 798 s on 16 vCPUs (AMD EPYC).", "rev-vdW-DF2 search for a saddle and its ends in our DFT code, with the learned potential PET-MAD choosing the steps (182 atoms): 3,196 s on 16 vCPUs (Intel Xeon).", "r²SCAN+rVV10 single point on a slab in our DFT code, with a search for lower electronic states, 2 runs (170 to 182 atoms): 315 to 345 s each on 16 vCPUs (AMD EPYC).", "optB88-vdW single point on a slab in our DFT code, with a search for lower electronic states, 2 runs (170 to 182 atoms): 108 to 154 s each on 16 vCPUs (AMD EPYC).", "RPBE single point on a slab in our DFT code, with a search for lower electronic states, 2 runs (170 to 182 atoms): 95 to 104 s each on 16 vCPUs (AMD EPYC).", "rev-vdW-DF2 single point on a slab in our DFT code, with a search for lower electronic states (170 atoms): 82 s on 16 vCPUs (AMD EPYC).", "rev-vdW-DF2 force constants of an adsorbate by finite differences in our DFT code, 2 runs (182 atoms): 1,434 to 2,319 s each on 16 vCPUs (AMD EPYC, Intel Xeon)."]}